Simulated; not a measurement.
{"formula": "Y2NiPdO6", "space_group": "C2/m", "property": "Bader charges", "method": {"name": "r²SCAN+U (U = 2.4 eV on Ni), with Bader's analysis of the density", "program": "our DFT code", "known_error": "In our tests on over 100 crystals, our DFT code's and VASP's mean charges of an element differed by 0.01 e in the median, and by about 0.3 e at most, in perchlorates, where our DFT code's match a calculation with all the electrons."}, "notes": ["A Bader charge is not an oxidation state: in a salt it's usually smaller, and in an alloy it also counts how the atoms share the space.", "Our own script averages the atoms' charges, and gives any maximum of the density on a bond between two like atoms of a non-metal or metalloid to those atoms.", "The remaining notes are on the crystal's structure and ground state.", "In our tests on oxides of divalent Mn or Ni, the gap in r²SCAN with a U was mostly too narrow, by up to 1.8 eV.", "r²SCAN+U can choose the wrong magnetic order, or give one to a crystal that really has none."], "structure": {"cell": {"a": 9.554, "b": 5.359, "c": 5.436, "beta": 124.51}, "sites": [["Y", "4i", 0.2508, 0, 0.7756], ["Ni", "2a", 0, 0, 0], ["Pd", "2d", 0, 0.5, 0.5], ["O", "4i", 0.255, 0, 0.3714], ["O", "8j", 0.0709, 0.2503, 0.8202]], "relaxed_in": "r²SCAN+U (U = 2.4 eV on Ni)", "starting_structure": "a calculated one from the Alexandria database"}, "values": {"mean_charges_e": {"Y": 2.24, "Ni": 1.35, "Pd": 1.44, "O": -1.21}, "mean_basin_volumes_Å3": {"Y": 12.7, "Ni": 8.2, "Pd": 10.7, "O": 11.7}}, "ground_state": {"method": "r²SCAN+U", "program": "our DFT code", "energy_above_hull_meV_per_atom": 74, "magnetic_order": "antiferromagnetic"}, "notes_on_the_results": {"notes": ["The remaining notes are on the crystal's structure and ground state.", "Another structure of this formula, one from Alexandria in space group P2_1/c, lies 70 meV per atom below the crystal."]}, "run_times": {"this_property": ["Our DFT code, r²SCAN+U single point with Bader charges (20 atoms, 192 k-points, spin-polarised): 33 s on 16 vCPUs (AMD EPYC)."]}}